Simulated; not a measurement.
{"what": "the N 1s and C 1s XPS lines at a defect", "defect": "one of the stack's own C–C bonds", "passivant": "NH", "place": "1.1 Å into the 4H-SiC from interface 1, the Si face, (0001), of 4H-SiC under SiO₂", "stack": "SiO₂ on the polar faces of 4H-SiC (model 4)", "series": ["XPS lines: the passivants of one bond (at C155–C169, one of the stack's own C–C bonds) in a stack of SiO₂ on the polar faces of 4H-SiC (model 4), by the passivant"], "model": "The clean cell has 280 atoms and is 11.1 × 11.1 Å in the plane. It repeats 15 Å of 4H-SiC and 11 Å of amorphous SiO₂, with no vacuum. In the plane the 4H-SiC has r²SCAN's lattice constant (a = 3.078 Å). The film is one small, fully bonded network of about 2.3 g/cm³, which stands in for the glass. Interface 1 has 11 Si–O bonds to the film, with one C adatom on a hollow between three Si (the H3 site) and one C atom on a Si site of the top plane. Interface 2 has six C–Si and three C–O bonds to the film. The cell is one of 48 networks that were annealed by switching bonds under a model of springs, with eight H atoms on chosen sorts of site. The learned potential PET-MAD relaxed the lowest, and r²SCAN chose among eight for a low energy, a clean gap, a small field in the channel and a usual density. The cell was aged until 47 anneals and pushes with PET-MAD proposed nothing that r²SCAN put 0.01 eV lower. r²SCAN then relaxed its atoms and its period. A real interface has many local structures, and this is only one.", "method": "XPS binding energies by ΔSCF in VASP 6.6.1, with plane waves to 420 eV and PAW potentials, in the screened hybrid HSE06, the meta-GGA r²SCAN and the GGA PBEsol, each self-consistent. A binding energy is the total energy with one core electron taken from one atom, less the ground state's, with the atoms held. The valence electrons relax about the hole. The hole is spherical and has no spin, and the other core electrons are frozen, so there are no multiplets, spin–orbit splittings, satellites or widths. The structures were relaxed beforehand in our DFT code's HSE06. The runs have the one k-point (¼, ¼, ¼). The electron leaves the cell, and the hole's periodic images are removed by this study's own solution of Komsa and Pasquarello's model, with the layers' calculated optical permittivities. That leaves a lone hole at its nearest interface, with the thick layer on each side going on for ever, and with any layer of under 8.5 Å between them as it is. No layer has free carriers. The defect has the lowest form that a search found near its site, from starts that were built by rule or proposed by learned potentials. It's named as it was built, and its bonds show what it became. Only a few of the added and near atoms have a hole. Most near ones were picked for a bond to an added atom or for the largest change of their potential in our DFT code, so they aren't typical. Each charge has the spin that a search for lower electronic states found in our DFT code, and keeps it with the hole. Of the charges that stayed at the defect, those given are up to three that HSE06 has lowest as the Fermi level crosses the gap of 4H-SiC, with the one at its top, and the neutral one of a bare O vacancy. None under −4 was tried, and those over +4 only for some impurities and added protons. The defect's own images are removed by that model too, with static permittivities, and its cell is lined up with the clean stack at the far atoms. The PAW files are C, H, N, O and Si_GW. VASP's warning from BRMIX comes once, as a charged cell's run starts from neutral atoms' densities, and is harmless there. Where mixing didn't settle, a run went on by direct minimisation, and any error from FEXCP is that first try's.", "known_errors": "Against measurements, this study's HSE06 values (r²SCAN's at metals) were off on average by 0.32 eV (28.4%) in 55 shifts of atoms at interfaces or defects (with the right sign in 50 of the 51 of 0.3 eV or more), 0.33 eV (12.1%) in 16 shifts between layers (with the right sign in 16 of the 16 of 0.3 eV or more) and 0.42 eV (42% of a typical shift of 1 eV) in 38 lines counted from another element's or from a metal's Fermi level. Our marks are 25% with nine right signs in ten for each of the first two groups, and 0.5 eV for the third. By those, the first misses. Without GeO₂'s values, whose miss led us to change Ge's PAW file, the first group was 0.29 eV (26.6%) off, and the first misses. 49 more measured values have no calculated one. A measured peak's assignment to a bonding is itself often inferred, and some were measured on another shell, as Ga's and Ge's 3d. As a test of the frozen core, HSE06's shifts between gas molecules were set against all-electron ΔSCF in PySCF: N 1s was, on average over 5 shifts, 0.07 eV (2%) off; C 1s was, on average over 6 shifts, 0.09 eV (2%) off, mostly too large. In r²SCAN, a cell of twice the area moved six shifts in three clean stacks by up to 0.04 eV (4% of a shift of 1 eV), and a 4 × 4 mesh of k-points by up to 0.01. A shift between two layers includes this model's interface dipole. Its error can only be judged from the band offsets, which have the functional's own error too. In our DFT code's HSE06 its barrier for holes from 4H-SiC into amorphous SiO₂, at its (0001) face, is 0.30 eV (11%) under the median of 4 laboratories' measurements, which span 1.1 eV. Over this study's defects the size checks average 0.02, 0.03 and 0.07 eV at charges 0, ±1 and ±2 (about 9, 3 and 6% of the initial-state changes), though far-reaching forms have none. At ±3 and ±4, where few have one, the correction for the defect's images averages 0.4 eV (25%). No higher charge has one, so those are the least sure. ", "notes": ["With the defect in charge +1, the named bond is still whole, and another has broken; the stack's own bond C169–H183 has broken.", "With the defect in charge 0, the named bond is still whole, and another has broken; the stack's own bond C169–H183 has broken.", "An unpaired electron splits the lines of the atoms that it lies on, and the values are of the mean.", "No value is given where the hole pulls an empty level under the filled ones, and draws electrons into it, which sudden photoemission need not do. That is so in r²SCAN and PBEsol for N281 in charge +1 and C169 in charge +1, and in PBEsol for C155 in charge +1.", "No value is given where it wasn't run, as r²SCAN's hole had drawn electrons into an empty level. That is so in HSE06 for C169 in charge +1."], "conventions": "A shift is positive where the binding energy is higher, and counts from a layer's mean line in the clean stack: C 1s from that of the 4H-SiC. A mean line is that of the layer's regular inner atoms, with their mean initial state and the mean screening of up to three of them. A shift's initial-state part is that of the core's Kohn–Sham level in the ground state, and its final-state part is the rest, which comes from how the hole is screened. Each binding energy is calculated as a difference from the same line in a gas, and put on an absolute scale by the measured N 1s at 405.56 eV in NH₃ (as given in Huang, J. Chem. Theory Comput., 20, 7990, 2024) and C 1s at 290.91 eV in CH₄ (as given in Huang, J. Chem. Theory Comput., 20, 7990, 2024). A shift uses no measured value. The valence edge of 4H-SiC is its bulk's, at the layer's middle in the clean stack, in each functional's own bands, and a crystal's includes spin–orbit coupling. Its distance from this cell's last filled level is our DFT code's, with r²SCAN's for PBEsol. A measurement from the Fermi level is higher by that level's height over the edge. An IAO charge is an atom's charge in our DFT code's intrinsic atomic orbitals, in HSE06, without the hole. Atoms keep their numbers in the clean stack. A depth counts from the plane that divides two layers, which an interface's own atoms can lie on either side of. Interface 1 is the Si face, (0001), of 4H-SiC under SiO₂. Interface 2 is the C face, (000-1), of 4H-SiC under SiO₂. Added atoms follow the last. A change is an atom's binding energy with the defect, less its own in the clean stack. Places in Å count from the defect's centre, with z across the layers.", "mean_lines_of_the_clean_stack": [{"line": "C 1s", "layer": "4H-SiC", "inner_atoms": 60, "of_which_a_hole_counts_in_the_mean": 1, "shift_eV": "the zero", "C 1s binding energy from the valence edge of 4H-SiC, eV": {"HSE06": 281.5, "r²SCAN": 281.8, "PBEsol": 282.25}, "standard_deviation_of_their_initial_state_shifts_in_PBEsol_eV": 0.08, "slope_of_the_layer's_initial_state_shifts_along_z_in_PBEsol_eV_per_nm": -0.07, "part of the line that is screening by the other layers, in the continuum model, eV": 0.04}], "the_same_atoms_in_the_clean_stack": [{"atom": "C169", "place": "0.9 Å into the 4H-SiC from interface 1", "bonds_angstrom": {"H183": 1.092, "C152": 1.638, "C153": 1.638, "C155": 1.641}, "iao_charge": -0.1, "C 1s shift, eV": {"HSE06": 2.77, "r²SCAN": 2.78, "PBEsol": 2.57}, "parts_of_PBEsol's_shift_eV": {"initial_state": 2.16, "final_state": 0.41}}, {"atom": "C155", "place": "1.3 Å into the 4H-SiC from interface 1", "bonds_angstrom": {"C169": 1.641, "Si173": 1.91, "Si140": 1.923, "Si172": 1.94}, "iao_charge": -0.79, "C 1s shift, eV": {"HSE06": 0.75, "r²SCAN": 0.73, "PBEsol": 0.7}, "parts_of_PBEsol's_shift_eV": {"initial_state": 0.6, "final_state": 0.1}}], "with_the_defect": [{"charge": "+1", "net_spin_moment_mu_B": 1, "hirshfeld_spins_in_dft's_HSE06": {"C153": 0.57}, "Fermi levels at which our DFT code's HSE06 has it lowest of the charges that stayed at the defect, in eV over the valence edge of 4H-SiC where that layer comes nearest, in a gap of 3.13 eV": [0.0, 0.57], "place": "0.1 Å into the 4H-SiC from interface 1", "new_bonds_angstrom": {"C169–N281": 1.3, "H183–N281": 1.01, "N281–H282": 1.01}, "broken_bonds_angstrom": {"C153–C169": 2.73, "C169–H183": 2.01}, "atoms_with_a_hole": [{"atom": "N281", "which": "added", "place": "0.5 Å into the amorphous SiO₂ from interface 1", "bonds_angstrom": {"H183": 1.012, "H282": 1.013, "C169": 1.305}, "bond_angles_degrees": [118, 120, 121], "iao_charge": -0.4, "N 1s binding energy from the valence edge of 4H-SiC, eV": {"HSE06": 398.9}}, {"atom": "C169", "which": "bonded to the added N", "place": "0.7 Å into the 4H-SiC from interface 1", "bonds_angstrom": {"N281": 1.305, "C155": 1.518, "C152": 1.518}, "bond_angles_degrees": [115, 116, 127], "iao_charge": 0.28}, {"atom": "C155", "which": "1.5 Å from the defect's centre", "place": "1.3 Å into the 4H-SiC from interface 1", "bonds_angstrom": {"C169": 1.518, "Si140": 1.945, "Si173": 1.952, "Si172": 1.954}, "iao_charge": -0.79, "C 1s shift, eV": {"HSE06": 1.75, "r²SCAN": 1.73}, "change_eV": {"HSE06": 1.0, "r²SCAN": 1.0}}], "near_atoms_angstrom": {"C169": [-0.3, -0.48, -0.61], "N281": [-0.55, -0.25, 0.64], "H282": [-0.04, 0.45, 1.17], "C155": [0.89, 0.27, -1.19], "H183": [-1.23, -0.82, 1.14], "C152": [-0.99, -1.69, -1.21], "Si172": [2.35, -0.86, -0.55], "Si173": [1.3, 2.11, -0.67], "O233": [1.11, 2.21, 0.96], "O234": [2.47, -0.75, 1.08], "C153": [-2.2, 1.33, -1.35], "Si177": [0.19, -3.1, -0.6], "O280": [1.06, 0.19, 3.01], "Si140": [0.97, 0.38, -3.13], "O246": [0.2, -3.15, 1.04], "C154": [1.89, -2.57, -1.18], "O241": [-1.69, 2.84, 0.94], "Si192": [2.26, -0.84, 2.68], "Si166": [-2.8, -2.19, -0.69], "O264": [-2.91, -2.08, 0.96], "O249": [-1.25, 1.43, 3.26], "Si137": [-1.1, -1.77, -3.15], "Si190": [0.0, 0.77, 4.09]}, "PBEsol's initial-state changes of the near atoms' lines, with no hole, eV": {"C169 1s": 2.02, "C155 1s": 0.83, "C152 1s": 0.8, "Si172 2p": 0.61, "Si173 2p": 0.74, "O233 1s": 0.71, "O234 1s": 0.6, "C153 1s": -0.03, "Si177 2p": 0.56, "O280 1s": 0.62, "Si140 2p": 0.55, "O246 1s": 0.55, "C154 1s": 0.5, "O241 1s": 0.4, "Si192 2p": 0.54, "Si166 2p": 0.72, "O264 1s": 0.73, "O249 1s": 0.56, "Si137 2p": 0.54, "Si190 2p": 0.53}}, {"charge": "0", "net_spin_moment_mu_B": 0, "Fermi levels at which our DFT code's HSE06 has it lowest of the charges that stayed at the defect, in eV over the valence edge of 4H-SiC where that layer comes nearest, in a gap of 3.13 eV": [0.57, 3.13], "place": "0.1 Å into the 4H-SiC from interface 1", "new_bonds_angstrom": {"C169–N281": 1.43, "H183–N281": 1.01, "N281–H282": 1.01}, "broken_bonds_angstrom": {"C169–H183": 2.06}, "atoms_with_a_hole": [{"atom": "N281", "which": "added", "place": "0.6 Å into the amorphous SiO₂ from interface 1", "bonds_angstrom": {"H282": 1.007, "H183": 1.007, "C169": 1.429}, "bond_angles_degrees": [110, 113, 114], "iao_charge": -0.62, "N 1s binding energy from the valence edge of 4H-SiC, eV": {"HSE06": 396.68, "r²SCAN": 397.14, "PBEsol": 397.34}}, {"atom": "C169", "which": "bonded to the added N", "place": "0.9 Å into the 4H-SiC from interface 1", "bonds_angstrom": {"N281": 1.429, "C152": 1.638, "C155": 1.643, "C153": 1.694}, "iao_charge": 0.2, "C 1s shift, eV": {"HSE06": 3.65, "r²SCAN": 3.63, "PBEsol": 3.44}, "parts_of_PBEsol's_shift_eV": {"initial_state": 3.09, "final_state": 0.35}, "change_eV": {"HSE06": 0.89, "r²SCAN": 0.86, "PBEsol": 0.87}, "parts_of_PBEsol's_change_eV": {"initial_state": 0.94, "final_state": -0.07}}, {"atom": "C155", "which": "1.5 Å from the defect's centre", "place": "1.3 Å into the 4H-SiC from interface 1", "bonds_angstrom": {"C169": 1.643, "Si140": 1.912, "Si173": 1.914, "Si172": 1.942}, "iao_charge": -0.8, "C 1s shift, eV": {"HSE06": 0.66, "r²SCAN": 0.63, "PBEsol": 0.61}, "parts_of_PBEsol's_shift_eV": {"initial_state": 0.52, "final_state": 0.09}, "change_eV": {"HSE06": -0.09, "r²SCAN": -0.1, "PBEsol": -0.09}, "parts_of_PBEsol's_change_eV": {"initial_state": -0.09, "final_state": 0.0}}], "near_atoms_angstrom": {"N281": [-0.38, -0.39, 0.71], "C169": [-0.53, -0.26, -0.7], "H282": [-0.05, 0.44, 1.16], "C155": [0.97, 0.21, -1.17], "H183": [-1.21, -0.73, 1.18], "C153": [-1.71, 0.86, -1.18], "C152": [-0.95, -1.77, -1.18], "Si173": [1.47, 1.98, -0.64], "Si172": [2.38, -0.93, -0.49], "O233": [1.31, 2.11, 0.99], "O234": [2.63, -0.86, 1.13], "Si177": [0.26, -3.14, -0.54], "O241": [-1.53, 2.65, 0.99], "Si140": [1.12, 0.26, -3.08], "O280": [1.25, 0.12, 3.11], "O246": [0.29, -3.34, 1.09], "Si166": [-2.69, -2.37, -0.66], "Si138": [-1.83, 0.98, -3.09], "Si137": [-0.99, -1.92, -3.09], "O249": [-1.12, 1.32, 3.37], "C124": [-0.56, -0.22, -3.75], "Si205": [-1.44, 2.71, 2.6], "Si190": [0.15, 0.66, 4.16]}, "PBEsol's initial-state changes of the near atoms' lines, with no hole, eV": {"C169 1s": 0.94, "C155 1s": -0.09, "C153 1s": -0.08, "C152 1s": -0.08, "Si173 2p": 0.05, "Si172 2p": -0.01, "O233 1s": 0.12, "O234 1s": -0.1, "Si177 2p": -0.03, "O241 1s": 0.03, "Si140 2p": -0.03, "O280 1s": 0.03, "O246 1s": -0.15, "Si166 2p": 0.05, "Si138 2p": 0.01, "Si137 2p": -0.03, "O249 1s": 0.12, "C124 1s": -0.01, "Si205 2p": 0.07, "Si190 2p": 0.06}}], "agreement_of_the_functionals_on_the_changes": {"margin": 0.1, "all methods": {"on_each_atom's_sign": {"agree": 2, "disagree": 0, "too_close_to_tell": 1}, "on_each_pair's_order": {"agree": 3, "disagree": 0}}, "r²SCAN against HSE06": {"on_each_atom's_sign": {"agree": 2, "disagree": 0, "too_close_to_tell": 1}, "on_each_pair's_order": {"agree": 3, "disagree": 0}, "mean_difference": -0.0133, "mean_absolute_difference_as_percent_of_the_mean_size": 2.0, "mean_absolute_difference_in_changes_between_atoms_as_percent_of_their_mean_size": 2.8}, "PBEsol against HSE06": {"on_each_atom's_sign": {"agree": 1, "disagree": 0, "too_close_to_tell": 1}, "on_each_pair's_order": {"agree": 1, "disagree": 0}, "mean_difference": -0.01, "mean_absolute_difference_as_percent_of_the_mean_size": 2.0, "mean_absolute_difference_in_changes_between_atoms_as_percent_of_their_mean_size": 2.0}}, "median minutes for one hole on 32 CPUs, with each functional starting from the last one's orbitals": {"PBEsol": 3.5, "r²SCAN": 4.2, "HSE06": 18.7}, "run_times": ["single points of the ground state in VASP, in PBEsol, then r²SCAN, then HSE06, 3 runs (280 to 282 atoms): 1,542 to 3,758 s each on 32 vCPUs (AMD EPYC, Intel Xeon).", "single points with a core hole in VASP, in PBEsol, then r²SCAN, then HSE06, 8 runs (280 to 282 atoms): 1,014 to 3,690 s each on 32 vCPUs (AMD EPYC, Intel Xeon).", "single points with a core hole in VASP, in PBEsol, then r²SCAN (282 atoms): 2,490 s on 32 vCPUs (AMD EPYC)."]}